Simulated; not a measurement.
{"formula": "Si(SO4)2", "space_group": "C2/m", "property": "orbital make-up of the electronic states", "method": {"name": "r²SCAN+rVV10, with Löwdin's projections of the states", "program": "our DFT code", "known_error": "In our tests on 61 crystals, our DFT code and VASP agreed within 0.05 eV on a centre and 1 point on a share nine times in ten, but another choice of orbitals often changes a share by 10 to 60% of itself, and typically moves a centre by 0.1 eV, or by 0.3 for an early metal's d and 0.7 for a metal's p."}, "notes": ["Our DFT code projects the states on free atoms' orbitals, made orthogonal by Löwdin's method, and our own script averages over energy, so counts and shares are approximate.", "A shell's centre is the mean energy of the middle 80% of its filled states, over all its element's atoms, and its marks are the means around their 10% and 90% points. Its count includes its share of the bonds, so a formally empty shell has one too.", "Energies are from the valence-band top, and states are counted down to −12 eV. A shell may have gaps between its marks, so its centre is a mean and needn't be a level. Weight in a distant band can pull a mark far out, and the centre too.", "The shares of the highest filled and the lowest empty state are means over any states that are degenerate with them. Those within 0.3 eV can differ, since a flatter band nearby can outweigh that state.", "The remaining notes are on the crystal's structure and ground state.", "The gap in r²SCAN+rVV10 is typically 20 to 30% too narrow, by our tests."], "caution": "Some of these results are doubtful; see the notes after them.", "structure": {"cell": {"a": 8.756, "b": 6.89, "c": 4.324, "beta": 96.12}, "sites": [["Si", "2a", 0, 0, 0], ["S", "4i", 0.1969, 0, 0.65], ["O", "4i", 0.1589, 0, 0.3065], ["O", "4i", 0.357, 0, 0.7303], ["O", "8j", 0.1071, 0.1643, 0.7921]], "relaxed_in": "r²SCAN+rVV10", "starting_structure": "a calculated one from the Alexandria database"}, "values": {"filled_shells": {"Si 3p": {"electrons_per_atom": 1.0, "centre_eV": -7.03, "lower_mark_eV": -10.1, "upper_mark_eV": -3.0}, "S 3p": {"electrons_per_atom": 1.3, "centre_eV": -6.34, "lower_mark_eV": -8.4, "upper_mark_eV": -2.9}, "O 2p": {"electrons_per_atom": 4.8, "centre_eV": -3.06, "lower_mark_eV": -7.7, "upper_mark_eV": -0.5}}, "shares_within_0.3_eV_of_the_valence_band_top_percent": {"O 2p": 98, "the rest": 1}, "shares_within_0.3_eV_of_the_conduction_band_bottom_percent": {"O 2p": 15, "S 3p": 8, "Si 3p": 1, "the rest": 76}, "shares_of_the_highest_filled_state_percent": {"O 2p": 99, "the rest": 1}, "shares_of_the_lowest_empty_state_percent": {"O 2p": 15, "S 3p": 7, "the rest": 78}}, "ground_state": {"method": "r²SCAN+rVV10", "program": "our DFT code", "energy_above_hull_meV_per_atom": 96, "magnetic_order": "none"}, "notes_on_the_results": {"notes": ["What a shell has below the lowest energy that is counted, as in the 2s bands of N, O and F, is left out, so its count can be short. That limit may run through a band here, so the marks and centres of Si 3p may depend on it.", "The rest of the states lies in shells that aren't named, such as most elements' outer s, or in no orbital, as between the atoms. At the conduction-band bottom it is so large that the named shells are a poor description.", "The remaining notes are on the crystal's structure and ground state.", "The crystal's relaxation moved far from the starting structure.", "The crystal lies 96 meV per atom above another structure of this formula, one from our own calculations in space group R-3, whose strongest bonds, judged by their lengths, form layers."]}, "run_times": {"this_property": ["Our DFT code, r²SCAN+rVV10 single point with density of states (11 atoms, 150 k-points, 1,300-point k-mesh for the density of states): 13 s on 16 vCPUs (AMD EPYC)."]}}